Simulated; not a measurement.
{"formula": "Bi2(SO4)(TeO3)2", "space_group": "C2/c", "property": "a calculation that gave no result", "of": {"calculation": "an absorption spectrum with spin–orbit coupling", "settings": {"gap": "HSE06", "wavelength": 589, "thickness": 500}}, "method": {"name": "an absorption spectrum with spin–orbit coupling, for the crystal as relaxed in r²SCAN", "program": "dft"}, "notes": ["The remaining notes are on the crystal's structure and ground state.", "With spin–orbit coupling a gap in r²SCAN is usually too narrow, so it needn't be nearer the real one than the gap without."], "structure": {"cell": {"a": 15.829, "b": 7.563, "c": 8.117, "beta": 112.79}, "sites": [["Bi", "8f", 0.1814, 0.1479, 0.1436], ["Te", "8f", 0.1139, 0.4263, 0.4647], ["S", "4e", 0, 0.8979, 0.25], ["O", "8f", 0.0128, 0.214, 0.9083], ["O", "8f", 0.0833, 0.0093, 0.2988], ["O", "8f", 0.1244, 0.3703, 0.2461], ["O", "8f", 0.1957, 0.2665, 0.6218], ["O", "8f", 0.2013, 0.3879, 0.0056]], "relaxed_in": "r²SCAN", "starting_structure": "a calculated one from the Materials Cloud three-dimensional crystals database, as copied in the data set Massive Atomic Diversity"}, "ground_state": {"method": "r²SCAN", "program": "dft", "energy_above_hull_meV_per_atom": 0, "magnetic_order": "none"}, "notes_on_the_results": {"notes": ["It was stopped before it finished.", "The remaining notes are on the crystal's structure and ground state.", "Without spin–orbit coupling, a wide gap in r²SCAN of an oxide of Bi is typically within about 10% of the measured edge of absorption."]}, "run_times": {"this_calculation": ["r²SCAN single point (30 atoms, 3×3×3 k-mesh): 16 s on 4 vCPUs (AMD EPYC).", "r²SCAN+SOC single point with band energies (30 atoms, 3×3×3 k-mesh, with a search for the band edges over many further k-points): 33 s on 16 vCPUs (AMD EPYC).", "r²SCAN+SOC single point with independent-particle optics, unfinished (30 atoms, 48 k-points, 384-point k-mesh for the optics, 188 empty bands): 5.0 h on 16 vCPUs (AMD EPYC).", "Together these used 80 vCPU-hours."]}}